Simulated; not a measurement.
{"formula": "NaOsO2F2", "space_group": "P2_1/c", "property": "relaxed structure and formation energy", "method": {"name": "r²SCAN", "program": "dft", "known_error": "On oxides and halides in our tests, it missed measured formation enthalpies by 0.07 eV per atom and volumes by 1% on average. Its competing phases and elements may have used any of our builds. Put on one zero, their energies agreed within 0.13 meV per atom in nine of ten, but about one magnetic run in fifty ended in another state."}, "notes": ["A learned potential took the relaxation's first steps, and DFT finished it. No distortion of lower symmetry was looked for, except any that an order of spins or orbitals brings, so the crystal may be unstable against one.", "The values with spin–orbit coupling rest on a further run, with no atom moved and the spins started along c. All the others leave it out.", "The hull is built from a list of measured and predicted phases of these elements, in the same method. Most of those were relaxed by a learned potential and then loosely by DFT, which in a few left the potential's cell as it was.", "In our tests the cohesive energies of 22 transition metals missed by 0.4 eV per atom on average, and a compound carries its elements' errors in proportion.", "A label such as O1 counts that element's sites, in the structure's order.", "The formation energy is relative to bcc Na, hcp Os, O₂ molecules and F₂ molecules.", "Our list of phases has no other structure of this formula, so none was compared.", "With spin–orbit coupling a gap in r²SCAN is usually too narrow, so it needn't be nearer the real one than the gap without.", "The magnetic orders were compared without spin–orbit coupling, which is strong on Os, and can change which is lowest.", "r²SCAN can choose the wrong magnetic order, or give one to a crystal that really has none."], "caution": "Some of these results are doubtful; see the notes after them.", "structure": {"cell": {"a": 7.923, "b": 5.312, "c": 7.27, "beta": 100.98}, "sites": [["Na", "4e", 0.1393, 0.2092, 0.3895], ["Os", "4e", 0.3475, 0.7351, 0.2082], ["O", "4e", 0.3299, 0.6498, 0.9506], ["O", "4e", 0.4614, 0.0604, 0.7989], ["F", "4e", 0.1263, 0.543, 0.189], ["F", "4e", 0.1932, 0.0243, 0.1223]], "relaxed_in": "r²SCAN", "before_relaxation": {"source": "a guess, made by putting other elements into another crystal's structure, and relaxing or resizing it with learned potentials", "space_group": "P2_1/c", "cell": {"a": 7.998, "b": 5.327, "c": 7.228, "beta": 101.43}, "sites": [["Na", "4e", 0.137, 0.2061, 0.3853], ["Os", "4e", 0.3494, 0.735, 0.2073], ["O", "4e", 0.3337, 0.6512, 0.9509], ["O", "4e", 0.4621, 0.0593, 0.7962], ["F", "4e", 0.1273, 0.5474, 0.1894], ["F", "4e", 0.2002, 0.0291, 0.1198]]}}, "values": {"formation_energy_eV_per_atom": -1.965, "energy_above_hull_meV_per_atom": 0, "cohesive_energy_eV_per_atom": 4.74, "band_gap_eV": 0.8, "gap_is_direct": false, "least_direct_gap_eV": 0.89, "density_g_per_cm3": 6.26, "volume_Å3_per_atom": 12.51, "magnetic_order": "antiferromagnetic", "kind_of_order_is_decided_in_this_method": true, "net_moment_μB_per_formula_unit": 0.0, "formation_energy_with_spin_orbit_eV_per_atom": -1.969, "band_gap_with_spin_orbit_eV": 0.49, "dimensions_of_bonding": 3, "is_polar": false, "nearest_neighbours_Å": {"Os–O": 1.87, "Os–F": 1.99, "Na–F": 2.19}, "neighbours": {"Na": "5 F (4 at 2.19 to 2.29 and 1 at 2.58 Å) and 2 O at 2.42 and 3.01 Å [1 more F at 3.11 Å]", "Os": "4 O (2 at 1.87, 1 at 1.90 and 1 at 1.91 Å) and 2 F at 1.99 and 2.01 Å [OsO₄F₂ octahedron, angles 84 to 99°]", "O1": "2 Os at 1.90 and 1.91 Å (146° apart) and 1 Na at 2.42 Å", "O2": "2 Os at 1.87 Å (145° apart) and 1 Na at 3.01 Å", "F1": "1 Os at 2.01 Å and 3 Na (1 at 2.25, 1 at 2.29 and 1 at 2.58 Å)", "F2": "1 Os at 1.99 Å and 2 Na at 2.19 and 2.29 Å"}, "shortest_distances_of_other_pairs_Å": {"Na–Os": 3.41, "Os–Os": 3.56, "Na–Na": 3.66}, "lowest_mixture_of_other_formulas": [{"formula": "Os2O5", "space_group": "C2/c", "share_of_atoms": 0.467, "formation_energy_eV_per_atom": -1.088, "structure_is_from": "OQMD"}, {"formula": "NaF", "space_group": "Fm-3m", "share_of_atoms": 0.267, "formation_energy_eV_per_atom": -2.951, "structure_is_from": "the Materials Project"}, {"formula": "NaOsF6", "space_group": "R-3", "share_of_atoms": 0.267, "formation_energy_eV_per_atom": -2.353, "structure_is_by_analogy": true}], "energy_above_that_mixture_meV_per_atom": -43}, "notes_on_the_results": {"notes": ["Through its 2 O and 5 F, Na shares edges with 3 Na and 3 Os, and corners with 2 Na and 3 Os. Through its 4 O and 2 F, Os shares edges with 3 Na, and corners with 3 Na and 4 Os (Os–O–Os 145 to 146°).", "The relaxed crystal is itself among the listed phases, one built by analogy with a form of NaNbO₂F₂.", "The band gap is indirect, from a point near k = (0.33, 0.29, −0.25) to the zone-boundary point k = (0, 0, 0.5). The least direct gap lies at a point near k = (0.33, 0.38, −0.17). Here k is in the reciprocal axes of the conventional cell.", "Without a U, the gap in r²SCAN of a compound with moments on an open d shell can be several times too narrow."]}, "run_times": {"relaxation_and_ground_state": ["The learned potential PET-MAD, first guess at the structure, which DFT may not use (24 atoms): 14 s on 4 vCPUs (AMD EPYC).", "r²SCAN single point, 22 runs: from 7 s (24 atoms, 36 k-points, spin-polarised) to 72 s (24 atoms, 100 k-points, spin-polarised, light settings) on 16 vCPUs, summing to 12 min.", "r²SCAN relaxation, 5 runs (24 atoms, spin-polarised): from 37 s (60 k-points, 7 steps) to 72 s (128 k-points, 9 steps) on 16 vCPUs, summing to 4.4 min.", "r²SCAN single point (24 atoms, 100 k-points, spin-polarised, light settings): 4.9 min on 16 vCPUs (Intel Xeon).", "r²SCAN single point with band energies, 3 runs (24 atoms, spin-polarised): from 28 s (48 k-points, bands at 22 k-points) to 57 s (128 k-points, bands at 97 k-points) on 16 vCPUs (Intel Xeon), summing to 2.2 min.", "r²SCAN+SOC single point with band energies, 2 runs (24 atoms, 48 k-points): 38 s (with a search for the band edges over many further k-points) and 60 s (bands at 22 k-points) on 16 vCPUs (Intel Xeon).", "Together these used 6.7 vCPU-hours."]}}